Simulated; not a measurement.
{"material": "amorphous Si₀.₅Ti₀.₅O₁.₂₂N₀.₅₂ on 4H-SiC", "family": "amorphous insulators on GaN and silicon carbide", "design": {"channel": "4H-SiC", "host": "Si", "guest": "Ti", "share": 0.5, "nitrogen": 0.3}, "what": "one cell of amorphous Si₀.₅Ti₀.₅O₁.₂₂N₀.₅₂", "formula": "Ti21N22O51Si21", "method": "Quenched from the melt with the learned potential PET-MAD, which also gave the vibrations, and relaxed with its cell in r²SCAN (our DFT code). The gap with vibrations is from one snapshot, so its difference from the gap at rest is noisy. A gap is at Γ. It passes over one filled level for every 20 anions, and up to as many empty ones that are spread over fewer than ten atoms. The optical permittivity is from r²SCAN in VASP.", "check_against_measurements": {"summary": "Barriers for holes were compared with 18 photoemission values from three groups, mostly of simple oxides on GaN. A change of insulator within one group's values was 0.63 eV off, against 1.03 eV for predicting no change, but among the metal oxides alone it was hardly better than predicting no change. Barriers for electrons failed the same check (1.6 eV off, no better than no change), and oxynitrides, the interface's own dipole and the other properties are unchecked.", "properties": {"barrier for holes": {"bar": "missed, with an error in a change of 0.63 eV, where 0.5 was allowed and predicting no change gives 1.03", "least_change_taken_as_resolved": "0.65 eV"}}, "failed": {"barrier for electrons": "an error in a change of 1.63 eV, against a bar of 0.50 and 1.60 for predicting no change"}}, "known_limit": "Against 12 measured cases on GaN and SiC, ten of this method's conduction edges were within about 0.8 eV, as often high as low. MgO's was about 3 eV too low, and that of an oxide of Al and Ti 1.5 eV too high. So a change in the barrier for electrons between insulators was no better than predicting none.", "caveats": ["By our own rule, a cell is partly crystallised if its cations' strongest Bragg peak is over half a perfect crystal's. Glassy ones have 0.15 to 0.4 of it, and some lie between.", "The hybrid's gaps of these glasses can miss those of real films by about 2 eV either way. Silica's is 9.9 eV against a measured 8.9 (Afanas'ev and Stesmans, 2000), and MgO's barriers on GaN are 2.3 eV for holes and 0.1 for electrons, against a measured 1.2 and 2.8 (Supardan and colleagues, 2019)."], "quench_ps": 13.8, "partly_crystallised": false, "density_g_cm3": 2.955, "optical_permittivity_zz": 3.978, "gap_ev": {"r2scan": 2.554, "hse06": 3.55, "dielectric_dependent_pbe0": 4.322, "dielectric_dependent_pbe0_with_vibrations": 4.329}, "cations": {"Si": {"anions_around": 4.0, "median_bond_angstrom": 1.651}, "Ti": {"anions_around": 4.952, "median_bond_angstrom": 1.935}}, "largest_force_left_ev_angstrom": 0.029, "structure_from_learned_potential": {"lattice_angstrom": [[11.58, 0.0, 0.0], [0.0, 11.58, 0.0], [0.0, 0.0, 11.58]], "sites_fractional": [["Si", 0.7747, 0.5277, 0.9156], ["O", 0.0566, 0.1561, 0.3627], ["O", 0.6466, 0.5976, 0.2208], ["O", 0.3503, 0.8461, 0.9063], ["N", 0.2753, 0.3381, 0.462], ["O", 0.2497, 0.227, 0.2518], ["Si", 0.6599, 0.006, 0.2469], ["Si", 0.929, 0.418, 0.2443], ["N", 0.1449, 0.8572, 0.176], ["Ti", 0.3609, 0.5839, 0.173], ["N", 0.6816, 0.4361, 0.983], ["O", 0.2753, 0.6673, 0.0767], ["Ti", 0.4952, 0.8387, 0.969], ["Ti", 0.2485, 0.8818, 0.5734], ["O", 0.4308, 0.2044, 0.0951], ["O", 0.4428, 0.4603, 0.8109], ["O", 0.8087, 0.2304, 0.0027], ["Ti", 0.2437, 0.4987, 0.419], ["O", 0.6317, 0.872, 0.2785], ["O", 0.3835, 0.5459, 0.4823], ["Ti", 0.609, 0.5684, 0.0758], ["Si", 0.1178, 0.4686, 0.1702], ["N", 0.088, 0.5313, 0.4781], ["O", 0.2314, 0.6878, 0.4049], ["Si", 0.9634, 0.4474, 0.5016], ["Si", 0.8983, 0.2356, 0.8925], ["O", 0.1068, 0.104, 0.1439], ["N", 0.0989, 0.7664, 0.5796], ["O", 0.0262, 0.2702, 0.9443], ["N", 0.3596, 0.0049, 0.609], ["O", 0.3309, 0.0665, 0.8352], ["N", 0.3921, 0.2293, 0.6627], ["O", 0.1167, 0.4589, 0.8068], ["O", 0.8951, 0.4318, 0.3767], ["Ti", 0.0869, 0.7799, 0.7316], ["Ti", 0.5103, 0.3441, 0.7196], ["O", 0.1649, 0.6976, 0.8554], ["N", 0.9902, 0.5443, 0.1929], ["O", 0.933, 0.1025, 0.851], ["Si", 0.337, 0.2627, 0.3521], ["Si", 0.4963, 0.3134, 0.1635], ["O", 0.7533, 0.5701, 0.7859], ["Ti", 0.903, 0.6431, 0.0938], ["N", 0.9717, 0.3065, 0.5483], ["N", 0.2417, 0.498, 0.2484], ["N", 0.1912, 0.9057, 0.7345], ["Ti", 0.9953, 0.9726, 0.8944], ["Si", 0.4422, 0.065, 0.1298], ["O", 0.7476, 0.6381, 0.0064], ["O", 0.6031, 0.8565, 0.861], ["Si", 0.615, 0.9323, 0.7432], ["Si", 0.1841, 0.9896, 0.1142], ["Ti", 0.1489, 0.3597, 0.9194], ["Ti", 0.3033, 0.8577, 0.2916], ["O", 0.0087, 0.7378, 0.3705], ["Si", 0.4312, 0.0212, 0.4828], ["N", 0.8468, 0.314, 0.7862], ["O", 0.819, 0.3849, 0.1685], ["Ti", 0.0217, 0.164, 0.5191], ["Ti", 0.0502, 0.8755, 0.3103], ["Si", 0.29, 0.2253, 0.5586], ["O", 0.758, 0.1981, 0.5598], ["Si", 0.262, 0.9466, 0.855], ["O", 0.8481, 0.7762, 0.1627], ["O", 0.5013, 0.9808, 0.0336], ["O", 0.5159, 0.6956, 0.0432], ["O", 0.9552, 0.8756, 0.7713], ["N", 0.4659, 0.4484, 0.1], ["O", 0.9312, 0.9611, 0.253], ["N", 0.4164, 0.7063, 0.2773], ["N", 0.5834, 0.7104, 0.4574], ["O", 0.5269, 0.27, 0.8584], ["N", 0.3208, 0.9917, 0.1712], ["N", 0.0532, 0.3381, 0.213], ["O", 0.747, 0.9739, 0.7168], ["O", 0.4555, 0.3109, 0.2979], ["Ti", 0.5816, 0.7269, 0.2974], ["N", 0.0264, 0.7019, 0.0159], ["O", 0.1696, 0.1634, 0.5876], ["Ti", 0.4078, 0.6984, 0.4677], ["Ti", 0.4379, 0.3715, 0.9363], ["O", 0.5381, 0.0485, 0.75], ["O", 0.6306, 0.2806, 0.1476], ["O", 0.1724, 0.9162, 0.4053], ["Ti", 0.8056, 0.3378, 0.6423], ["O", 0.92, 0.9361, 0.0194], ["O", 0.5359, 0.0695, 0.2341], ["O", 0.5786, 0.8434, 0.6412], ["O", 0.7394, 0.9891, 0.1324], ["O", 0.2948, 0.3094, 0.9283], ["N", 0.794, 0.7382, 0.6214], ["O", 0.1438, 0.4753, 0.0303], ["O", 0.9648, 0.6442, 0.7581], ["Si", 0.7367, 0.3291, 0.0699], ["Si", 0.8417, 0.6124, 0.6817], ["O", 0.5625, 0.0609, 0.4941], ["N", 0.8647, 0.5, 0.5954], ["Ti", 0.1674, 0.7664, 0.019], ["N", 0.3959, 0.902, 0.4076], ["Si", 0.1099, 0.2057, 0.2441], ["O", 0.9112, 0.5161, 0.9528], ["Si", 0.0991, 0.6789, 0.4618], ["Si", 0.8573, 0.9145, 0.1435], ["Ti", 0.8593, 0.9031, 0.6325], ["Si", 0.6715, 0.7855, 0.55], ["N", 0.1602, 0.9533, 0.9664], ["O", 0.3444, 0.7604, 0.5969], ["O", 0.9261, 0.0261, 0.5547], ["O", 0.3589, 0.1461, 0.4379], ["Si", 0.4073, 0.0914, 0.7185], ["O", 0.6405, 0.374, 0.6524], ["O", 0.7434, 0.9012, 0.5006], ["Ti", 0.7207, 0.0712, 0.4912], ["Ti", 0.0489, 0.5828, 0.8816], ["O", 0.7341, 0.0828, 0.3366]]}, "structure_after_r2scan": {"lattice_angstrom": [[11.205, 0.264, -0.071], [0.264, 11.592, -0.156], [-0.071, -0.156, 11.772]], "sites_fractional": [["Si", 0.7695, 0.5257, 0.9168], ["O", 0.0398, 0.1454, 0.359], ["O", 0.6451, 0.6188, 0.2265], ["O", 0.3752, 0.853, 0.8852], ["N", 0.2649, 0.335, 0.4675], ["O", 0.2405, 0.2191, 0.2649], ["Si", 0.6615, 0.0074, 0.2525], ["Si", 0.9088, 0.4231, 0.2485], ["N", 0.1431, 0.8615, 0.1805], ["Ti", 0.3465, 0.5751, 0.1877], ["N", 0.6679, 0.4396, 0.9777], ["O", 0.2748, 0.6584, 0.0792], ["Ti", 0.5181, 0.8534, 0.959], ["Ti", 0.237, 0.9022, 0.5796], ["O", 0.4113, 0.2062, 0.1035], ["O", 0.4727, 0.4647, 0.7895], ["O", 0.8266, 0.2462, 0.0007], ["Ti", 0.2299, 0.4957, 0.43], ["O", 0.6386, 0.8732, 0.2741], ["O", 0.3785, 0.5369, 0.4905], ["Ti", 0.6003, 0.5839, 0.0865], ["Si", 0.1075, 0.458, 0.183], ["N", 0.0658, 0.5405, 0.4779], ["O", 0.2175, 0.6772, 0.4201], ["Si", 0.947, 0.4543, 0.4967], ["Si", 0.9162, 0.2412, 0.8896], ["O", 0.0995, 0.1052, 0.1423], ["N", 0.0602, 0.7747, 0.5821], ["O", 0.054, 0.2633, 0.931], ["N", 0.3628, 0.0044, 0.6058], ["O", 0.3204, 0.0708, 0.8312], ["N", 0.38, 0.2276, 0.6662], ["O", 0.138, 0.4624, 0.8236], ["O", 0.8687, 0.4416, 0.3777], ["Ti", 0.0865, 0.7759, 0.735], ["Ti", 0.5155, 0.3311, 0.7031], ["O", 0.1626, 0.7021, 0.8628], ["N", 0.9771, 0.5421, 0.1996], ["O", 0.9369, 0.1034, 0.8482], ["Si", 0.335, 0.262, 0.3571], ["Si", 0.4835, 0.3163, 0.1602], ["O", 0.744, 0.5737, 0.7922], ["Ti", 0.8965, 0.6448, 0.0981], ["N", 0.9822, 0.3162, 0.5339], ["N", 0.2322, 0.4896, 0.2643], ["N", 0.182, 0.909, 0.7395], ["Ti", 0.9979, 0.9698, 0.8883], ["Si", 0.4397, 0.0697, 0.1335], ["O", 0.7438, 0.6341, 0.0122], ["O", 0.6367, 0.8725, 0.859], ["Si", 0.6308, 0.9392, 0.7376], ["Si", 0.1819, 0.9882, 0.1144], ["Ti", 0.1782, 0.3587, 0.9288], ["Ti", 0.3123, 0.8704, 0.2937], ["O", 0.9991, 0.7515, 0.3644], ["Si", 0.4456, 0.0237, 0.4861], ["N", 0.8571, 0.3192, 0.7852], ["O", 0.7937, 0.3966, 0.1712], ["Ti", 0.0, 0.1658, 0.5115], ["Ti", 0.048, 0.8875, 0.3153], ["Si", 0.2789, 0.2202, 0.5576], ["O", 0.8255, 0.1722, 0.5612], ["Si", 0.2657, 0.9463, 0.8558], ["O", 0.8463, 0.7863, 0.1539], ["O", 0.5043, 0.9917, 0.032], ["O", 0.5211, 0.715, 0.0394], ["O", 0.9496, 0.8667, 0.7734], ["N", 0.4648, 0.4599, 0.112], ["O", 0.9303, 0.9704, 0.2455], ["N", 0.4017, 0.7047, 0.2859], ["N", 0.5715, 0.7071, 0.4618], ["O", 0.5525, 0.2719, 0.8405], ["N", 0.3224, 0.991, 0.171], ["N", 0.036, 0.3345, 0.2232], ["O", 0.7581, 0.9763, 0.687], ["O", 0.4492, 0.3135, 0.2961], ["Ti", 0.5687, 0.7418, 0.3089], ["N", 0.0257, 0.6902, 0.0214], ["O", 0.1606, 0.148, 0.5744], ["Ti", 0.3929, 0.6864, 0.4698], ["Ti", 0.487, 0.3926, 0.9203], ["O", 0.5396, 0.0513, 0.7546], ["O", 0.6189, 0.2738, 0.1223], ["O", 0.1829, 0.915, 0.4123], ["Ti", 0.8183, 0.3274, 0.6398], ["O", 0.923, 0.9395, 0.0148], ["O", 0.5347, 0.0775, 0.2388], ["O", 0.5767, 0.8468, 0.6457], ["O", 0.7347, 0.0008, 0.1336], ["O", 0.3371, 0.3351, 0.929], ["N", 0.7895, 0.7255, 0.6208], ["O", 0.1515, 0.4551, 0.0516], ["O", 0.964, 0.6355, 0.7588], ["Si", 0.7306, 0.3327, 0.0638], ["Si", 0.8343, 0.6048, 0.6891], ["O", 0.578, 0.0632, 0.5164], ["N", 0.8514, 0.4907, 0.6021], ["Ti", 0.1634, 0.7625, 0.0272], ["N", 0.423, 0.9151, 0.3915], ["Si", 0.0975, 0.2006, 0.2489], ["O", 0.9116, 0.5095, 0.9502], ["Si", 0.0783, 0.6858, 0.4634], ["Si", 0.858, 0.9229, 0.1354], ["Ti", 0.8799, 0.8706, 0.6101], ["Si", 0.6641, 0.7789, 0.5525], ["N", 0.1661, 0.9472, 0.9691], ["O", 0.3292, 0.7723, 0.5883], ["O", 0.9292, 0.9838, 0.5186], ["O", 0.3683, 0.1484, 0.4427], ["Si", 0.403, 0.0913, 0.7203], ["O", 0.6458, 0.3355, 0.6246], ["O", 0.7433, 0.8781, 0.491], ["Ti", 0.7441, 0.0489, 0.5028], ["Ti", 0.0472, 0.5816, 0.8843], ["O", 0.737, 0.0712, 0.3515]]}, "run_times": ["r²SCAN and HSE06 on the channel's crystal in our DFT code (8 atoms): 8 s on 16 vCPUs (Intel Xeon).", "melt, quench and vibrations of the glass with PET-MAD, 6 runs (115 atoms): 1,496 to 3,101 s each on 4 vCPUs (AMD EPYC).", "r²SCAN relaxation of the glass in our DFT code, 6 runs (115 atoms): 349 to 1,073 s each on 16 vCPUs (Intel Xeon).", "levels of the glass in our DFT code, once with HSE06 and twice with dielectric-dependent PBE0, 6 runs (115 atoms): 582 to 804 s each on 16 vCPUs (Intel Xeon).", "melt and quench of the insulator on the channel with PET-MAD, 10 runs (288 atoms): 1,147 to 1,792 s each on 16 vCPUs (AMD EPYC).", "r²SCAN relaxation of the stack in our DFT code, 10 runs (384 atoms): 195 to 836 s each on 16 vCPUs (Intel Xeon)."]}